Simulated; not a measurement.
{"formula": "La8RuIr2Pd", "space_group": "P2/m", "property": "Bader charges", "method": {"name": "r²SCAN, with Bader's analysis of the density", "program": "our DFT code", "known_error": "In our tests on over 100 crystals, our DFT code's and VASP's mean charges of an element differed by 0.01 e in the median, and by about 0.3 e at most, in perchlorates, where our DFT code's match a calculation with all the electrons."}, "notes": ["Sites are numbered by element in the order of the structure's list, and are given only where an element's atoms differ by 0.05 e or more.", "A Bader charge is not an oxidation state: in a salt it's usually smaller, and in an alloy it also counts how the atoms share the space.", "Our own script averages the atoms' charges, and gives any maximum of the density on a bond between two like atoms of a non-metal or metalloid to those atoms.", "Electrons between the atoms, as in an electride, count as an atom's unless the density has a maximum there.", "The values leave out spin–orbit coupling."], "structure": {"cell": {"a": 6.824, "b": 8.623, "c": 6.854, "beta": 90.6}, "sites": [["La", "2m", 0.2776, 0, 0.6688], ["La", "2n", 0.2857, 0.5, 0.6593], ["La", "4o", 0.2242, 0.239, 0.1656], ["Ru", "1a", 0, 0, 0], ["Ir", "2l", 0.5, 0.2496, 0.5], ["Pd", "1b", 0, 0.5, 0]], "relaxed_in": "r²SCAN", "starting_structure": "a calculated one from the Alexandria database"}, "values": {"mean_charges_e": {"La": 1.08, "Ru": -2.13, "Ir": -2.28, "Pd": -1.93}, "charges_of_unlike_sites_e": {"La1": 1.07, "La2": 1.12, "La3": 1.06}, "mean_basin_volumes_Å3": {"La": 31.3, "Ru": 36.6, "Ir": 39.0, "Pd": 38.5}}, "ground_state": {"method": "r²SCAN", "program": "our DFT code", "energy_above_hull_meV_per_atom": 40, "magnetic_order": "none"}, "run_times": {"this_property": ["Our DFT code, r²SCAN single point with Bader charges (12 atoms, 200 k-points): 16 s on 16 vCPUs (AMD EPYC)."]}}